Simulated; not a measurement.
{"material": "amorphous Ba₀.₆Hf₀.₄O₁.₄ on GaN", "family": "amorphous insulators on GaN and silicon carbide", "design": {"channel": "GaN", "host": "Ba", "guest": "Hf", "share": 0.4, "nitrogen": 0}, "what": "one periodic stack of amorphous Ba₀.₆Hf₀.₄O₁.₄ and GaN(0001), with two interfaces", "formula": "Ba24Ga120Hf16H18N120O65", "method": "Quenched from the melt with the learned potential PET-MAD, and partly relaxed in r²SCAN with the channel's inner planes held. The barriers use this stack's line-up, HSE06 edges for the channel, and dielectric-dependent PBE0 edges for the vibrating glass. The channel is two mirrored halves, whose backs are capped with hydrogen and face each other across a gap.", "check_against_measurements": {"summary": "Barriers for holes were compared with 18 photoemission values from three groups, mostly of simple oxides on GaN. A change of insulator within one group's values was 0.63 eV off, against 1.03 eV for predicting no change, but among the metal oxides alone it was hardly better than predicting no change. Barriers for electrons failed the same check (1.6 eV off, no better than no change), and oxynitrides, the interface's own dipole and the other properties are unchecked.", "properties": {"barrier for holes": {"bar": "missed, with an error in a change of 0.63 eV, where 0.5 was allowed and predicting no change gives 1.03", "least_change_taken_as_resolved": "0.65 eV"}}, "failed": {"barrier for electrons": "an error in a change of 1.63 eV, against a bar of 0.50 and 1.60 for predicting no change"}}, "known_limit": "Against 12 measured cases on GaN and SiC, ten of this method's conduction edges were within about 0.8 eV, as often high as low. MgO's was about 3 eV too low, and that of an oxide of Al and Ti 1.5 eV too high. So a change in the barrier for electrons between insulators was no better than predicting none.", "caveats": ["By our own rule, a cell is partly crystallised if its cations' strongest Bragg peak is over half a perfect crystal's. Glassy ones have 0.15 to 0.4 of it, and some lie between.", "The hybrid's gaps of these glasses can miss those of real films by about 2 eV either way. Silica's is 9.9 eV against a measured 8.9 (Afanas'ev and Stesmans, 2000), and MgO's barriers on GaN are 2.3 eV for holes and 0.1 for electrons, against a measured 1.2 and 2.8 (Supardan and colleagues, 2019)."], "quench_ps": 13.8, "partly_crystallised": false, "strongest_bragg_peak_of_the_cations": 0.243, "barriers_ev": {"electrons": 2.027, "holes": 0.054}, "r2scan_gap_at_one_k_point_ev": 1.095, "largest_force_left_ev_angstrom": 0.278, "structure_from_learned_potential": {"lattice_angstrom": [[9.567, 5.524, 0.0], [-9.567, 5.524, 0.0], [0.0, 0.0, 50.987]], "sites_fractional": [["Ga", 0.9989, 0.4996, 0.5504], ["Ga", 0.1647, 0.8371, 0.5393], ["Ga", 0.0035, 0.0056, 0.5522], ["Ga", 0.1653, 0.3345, 0.5517], ["Ga", 0.3368, 0.6781, 0.5537], ["Ga", 0.3308, 0.1747, 0.5517], ["Ga", 0.502, 0.5001, 0.5426], ["Ga", 0.6679, 0.8323, 0.5531], ["Ga", 0.4973, 0.0051, 0.5535], ["Ga", 0.672, 0.3384, 0.5511], ["Ga", 0.8398, 0.6677, 0.5509], ["Ga", 0.8283, 0.1634, 0.5491], ["N", 0.1675, 0.6684, 0.5377], ["N", 0.3328, 0.0074, 0.5379], ["N", 0.1661, 0.1716, 0.5374], ["N", 0.3345, 0.5056, 0.5394], ["N", 0.5032, 0.8397, 0.5393], ["N", 0.5017, 0.3328, 0.5371], ["N", 0.6713, 0.6676, 0.538], ["N", 0.8332, 0.9974, 0.5385], ["N", 0.6628, 0.1678, 0.538], ["N", 0.8367, 0.5027, 0.5368], ["N", 0.9975, 0.8381, 0.5364], ["N", 0.9995, 0.3334, 0.5377], ["Ga", 0.1667, 0.6632, 0.4986], ["Ga", 0.3378, 0.0048, 0.4988], ["Ga", 0.1662, 0.167, 0.4998], ["Ga", 0.3309, 0.5004, 0.4994], ["Ga", 0.501, 0.8348, 0.5009], ["Ga", 0.5006, 0.3312, 0.4987], ["Ga", 0.6695, 0.6695, 0.499], ["Ga", 0.8333, 0.9994, 0.5001], ["Ga", 0.6661, 0.1667, 0.4999], ["Ga", 0.8336, 0.5001, 0.4993], ["Ga", 0.9962, 0.8342, 0.4981], ["Ga", 0.9997, 0.3327, 0.4996], ["N", 0.0, 0.5, 0.4868], ["N", 0.1667, 0.8333, 0.4868], ["N", 0.0, 0.0, 0.4868], ["N", 0.1667, 0.3333, 0.4868], ["N", 0.3333, 0.6667, 0.4868], ["N", 0.3333, 0.1667, 0.4868], ["N", 0.5, 0.5, 0.4868], ["N", 0.6667, 0.8333, 0.4868], ["N", 0.5, 0.0, 0.4868], ["N", 0.6667, 0.3333, 0.4868], ["N", 0.8333, 0.6667, 0.4868], ["N", 0.8333, 0.1667, 0.4868], ["Ga", 0.0, 0.5, 0.4484], ["Ga", 0.1667, 0.8333, 0.4484], ["Ga", 0.0, 0.0, 0.4484], ["Ga", 0.1667, 0.3333, 0.4484], ["Ga", 0.3333, 0.6667, 0.4484], ["Ga", 0.3333, 0.1667, 0.4484], ["Ga", 0.5, 0.5, 0.4484], ["Ga", 0.6667, 0.8333, 0.4484], ["Ga", 0.5, 0.0, 0.4484], ["Ga", 0.6667, 0.3333, 0.4484], ["Ga", 0.8333, 0.6667, 0.4484], ["Ga", 0.8333, 0.1667, 0.4484], ["N", 0.1667, 0.6667, 0.4359], ["N", 0.3333, 1.0, 0.4359], ["N", 0.1667, 0.1667, 0.4359], ["N", 0.3333, 0.5, 0.4359], ["N", 0.5, 0.8333, 0.4359], ["N", 0.5, 0.3333, 0.4359], ["N", 0.6667, 0.6667, 0.4359], ["N", 0.8333, 1.0, 0.4359], ["N", 0.6667, 0.1667, 0.4359], ["N", 0.8333, 0.5, 0.4359], ["N", 0.0, 0.8333, 0.4359], ["N", 1.0, 0.3333, 0.4359], ["Ga", 0.1667, 0.6667, 0.3975], ["Ga", 0.3333, 1.0, 0.3975], ["Ga", 0.1667, 0.1667, 0.3975], ["Ga", 0.3333, 0.5, 0.3975], ["Ga", 0.5, 0.8333, 0.3975], ["Ga", 0.5, 0.3333, 0.3975], ["Ga", 0.6667, 0.6667, 0.3975], ["Ga", 0.8333, 1.0, 0.3975], ["Ga", 0.6667, 0.1667, 0.3975], ["Ga", 0.8333, 0.5, 0.3975], ["Ga", 0.0, 0.8333, 0.3975], ["Ga", 1.0, 0.3333, 0.3975], ["N", 0.0, 0.5, 0.3849], ["N", 0.1667, 0.8333, 0.3849], ["N", 0.0, 0.0, 0.3849], ["N", 0.1667, 0.3333, 0.3849], ["N", 0.3333, 0.6667, 0.3849], ["N", 0.3333, 0.1667, 0.3849], ["N", 0.5, 0.5, 0.3849], ["N", 0.6667, 0.8333, 0.3849], ["N", 0.5, 0.0, 0.3849], ["N", 0.6667, 0.3333, 0.3849], ["N", 0.8333, 0.6667, 0.3849], ["N", 0.8333, 0.1667, 0.3849], ["Ga", 0.0, 0.5, 0.3465], ["Ga", 0.1667, 0.8333, 0.3465], ["Ga", 0.0, 0.0, 0.3465], ["Ga", 0.1667, 0.3333, 0.3465], ["Ga", 0.3333, 0.6667, 0.3465], ["Ga", 0.3333, 0.1667, 0.3465], ["Ga", 0.5, 0.5, 0.3465], ["Ga", 0.6667, 0.8333, 0.3465], ["Ga", 0.5, 0.0, 0.3465], ["Ga", 0.6667, 0.3333, 0.3465], ["Ga", 0.8333, 0.6667, 0.3465], ["Ga", 0.8333, 0.1667, 0.3465], ["N", 0.1667, 0.6667, 0.334], ["N", 0.3333, 1.0, 0.334], ["N", 0.1667, 0.1667, 0.334], ["N", 0.3333, 0.5, 0.334], ["N", 0.5, 0.8333, 0.334], ["N", 0.5, 0.3333, 0.334], ["N", 0.6667, 0.6667, 0.334], ["N", 0.8333, 1.0, 0.334], ["N", 0.6667, 0.1667, 0.334], ["N", 0.8333, 0.5, 0.334], ["N", 0.0, 0.8333, 0.334], ["N", 1.0, 0.3333, 0.334], ["H", 0.3333, 1.0, 0.314], ["H", 0.1667, 0.1667, 0.314], ["H", 0.3333, 0.5, 0.314], ["H", 0.5, 0.8333, 0.314], ["H", 0.6667, 0.6667, 0.314], ["H", 0.6667, 0.1667, 0.314], ["H", 0.8333, 0.5, 0.314], ["H", 0.0, 0.8333, 0.314], ["H", 1.0, 0.3333, 0.314], ["Ga", 0.0038, 0.4975, 0.0002], ["Ga", 0.1642, 0.8297, 0.0002], ["Ga", 0.9976, 0.0004, 0.9995], ["Ga", 0.1621, 0.3316, 0.9977], ["Ga", 0.333, 0.6664, 0.0002], ["Ga", 0.3332, 0.1636, 0.9999], ["Ga", 0.4969, 0.4967, 0.0062], ["Ga", 0.6656, 0.8343, 0.9984], ["Ga", 0.4959, 0.9964, 0.0], ["Ga", 0.6706, 0.3434, 0.9979], ["Ga", 0.8333, 0.6653, 0.0093], ["Ga", 0.8259, 0.17, 0.9974], ["N", 0.1673, 0.6662, 0.0131], ["N", 0.3298, 0.9966, 0.013], ["N", 0.1665, 0.1675, 0.0115], ["N", 0.3305, 0.4973, 0.0126], ["N", 0.5004, 0.8315, 0.0129], ["N", 0.4987, 0.3313, 0.0127], ["N", 0.6647, 0.6659, 0.0128], ["N", 0.8306, 0.0008, 0.0112], ["N", 0.6596, 0.1703, 0.0118], ["N", 0.8383, 0.5006, 0.0137], ["N", 0.9982, 0.8353, 0.0137], ["N", 0.997, 0.3293, 0.0125], ["Ga", 0.1667, 0.6667, 0.051], ["Ga", 0.3336, 0.9995, 0.0509], ["Ga", 0.167, 0.1676, 0.0502], ["Ga", 0.3304, 0.4992, 0.0514], ["Ga", 0.5, 0.8335, 0.0508], ["Ga", 0.5, 0.3308, 0.0514], ["Ga", 0.6654, 0.6683, 0.0525], ["Ga", 0.8332, 0.0011, 0.0499], ["Ga", 0.6661, 0.1668, 0.05], ["Ga", 0.8341, 0.4968, 0.052], ["Ga", 0.003, 0.8368, 0.0521], ["Ga", 0.9993, 0.3318, 0.0504], ["N", 0.0, 0.5, 0.0635], ["N", 0.1667, 0.8333, 0.0635], ["N", 0.0, 0.0, 0.0635], ["N", 0.1667, 0.3333, 0.0635], ["N", 0.3333, 0.6667, 0.0635], ["N", 0.3333, 0.1667, 0.0635], ["N", 0.5, 0.5, 0.0635], ["N", 0.6667, 0.8333, 0.0635], ["N", 0.5, 0.0, 0.0635], ["N", 0.6667, 0.3333, 0.0635], ["N", 0.8333, 0.6667, 0.0635], ["N", 0.8333, 0.1667, 0.0635], ["Ga", 0.0, 0.5, 0.1019], ["Ga", 0.1667, 0.8333, 0.1019], ["Ga", 0.0, 0.0, 0.1019], ["Ga", 0.1667, 0.3333, 0.1019], ["Ga", 0.3333, 0.6667, 0.1019], ["Ga", 0.3333, 0.1667, 0.1019], ["Ga", 0.5, 0.5, 0.1019], ["Ga", 0.6667, 0.8333, 0.1019], ["Ga", 0.5, 0.0, 0.1019], ["Ga", 0.6667, 0.3333, 0.1019], ["Ga", 0.8333, 0.6667, 0.1019], ["Ga", 0.8333, 0.1667, 0.1019], ["N", 0.1667, 0.6667, 0.1144], ["N", 0.3333, 1.0, 0.1144], ["N", 0.1667, 0.1667, 0.1144], ["N", 0.3333, 0.5, 0.1144], ["N", 0.5, 0.8333, 0.1144], ["N", 0.5, 0.3333, 0.1144], ["N", 0.6667, 0.6667, 0.1144], ["N", 0.8333, 1.0, 0.1144], ["N", 0.6667, 0.1667, 0.1144], ["N", 0.8333, 0.5, 0.1144], ["N", 0.0, 0.8333, 0.1144], ["N", 1.0, 0.3333, 0.1144], ["Ga", 0.1667, 0.6667, 0.1528], ["Ga", 0.3333, 1.0, 0.1528], ["Ga", 0.1667, 0.1667, 0.1528], ["Ga", 0.3333, 0.5, 0.1528], ["Ga", 0.5, 0.8333, 0.1528], ["Ga", 0.5, 0.3333, 0.1528], ["Ga", 0.6667, 0.6667, 0.1528], ["Ga", 0.8333, 1.0, 0.1528], ["Ga", 0.6667, 0.1667, 0.1528], ["Ga", 0.8333, 0.5, 0.1528], ["Ga", 0.0, 0.8333, 0.1528], ["Ga", 1.0, 0.3333, 0.1528], ["N", 0.0, 0.5, 0.1654], ["N", 0.1667, 0.8333, 0.1654], ["N", 0.0, 0.0, 0.1654], ["N", 0.1667, 0.3333, 0.1654], ["N", 0.3333, 0.6667, 0.1654], ["N", 0.3333, 0.1667, 0.1654], ["N", 0.5, 0.5, 0.1654], ["N", 0.6667, 0.8333, 0.1654], ["N", 0.5, 0.0, 0.1654], ["N", 0.6667, 0.3333, 0.1654], ["N", 0.8333, 0.6667, 0.1654], ["N", 0.8333, 0.1667, 0.1654], ["Ga", 0.0, 0.5, 0.2038], ["Ga", 0.1667, 0.8333, 0.2038], ["Ga", 0.0, 0.0, 0.2038], ["Ga", 0.1667, 0.3333, 0.2038], ["Ga", 0.3333, 0.6667, 0.2038], ["Ga", 0.3333, 0.1667, 0.2038], ["Ga", 0.5, 0.5, 0.2038], ["Ga", 0.6667, 0.8333, 0.2038], ["Ga", 0.5, 0.0, 0.2038], ["Ga", 0.6667, 0.3333, 0.2038], ["Ga", 0.8333, 0.6667, 0.2038], ["Ga", 0.8333, 0.1667, 0.2038], ["N", 0.1667, 0.6667, 0.2163], ["N", 0.3333, 1.0, 0.2163], ["N", 0.1667, 0.1667, 0.2163], ["N", 0.3333, 0.5, 0.2163], ["N", 0.5, 0.8333, 0.2163], ["N", 0.5, 0.3333, 0.2163], ["N", 0.6667, 0.6667, 0.2163], ["N", 0.8333, 1.0, 0.2163], ["N", 0.6667, 0.1667, 0.2163], ["N", 0.8333, 0.5, 0.2163], ["N", 0.0, 0.8333, 0.2163], ["N", 1.0, 0.3333, 0.2163], ["H", 0.3333, 1.0, 0.2363], ["H", 0.1667, 0.1667, 0.2363], ["H", 0.3333, 0.5, 0.2363], ["H", 0.5, 0.8333, 0.2363], ["H", 0.6667, 0.6667, 0.2363], ["H", 0.6667, 0.1667, 0.2363], ["H", 0.8333, 0.5, 0.2363], ["H", 0.0, 0.8333, 0.2363], ["H", 1.0, 0.3333, 0.2363], ["O", 0.479, 0.2028, 0.6717], ["Hf", 0.4519, 0.997, 0.744], ["Hf", 0.176, 0.0028, 0.9455], ["O", 0.6164, 0.9591, 0.9156], ["Ba", 0.5048, 0.2273, 0.6198], ["Ba", 0.5762, 0.5089, 0.6706], ["O", 0.8002, 0.1774, 0.963], ["Ba", 0.069, 0.8529, 0.7448], ["O", 0.4742, 0.9597, 0.9644], ["O", 0.2898, 0.8585, 0.768], ["O", 0.5638, 0.9086, 0.7641], ["Ba", 0.1829, 0.8172, 0.6011], ["O", 0.2272, 0.1685, 0.788], ["O", 0.3414, 0.1451, 0.964], ["O", 0.2053, 0.0829, 0.8535], ["O", 0.1521, 0.3345, 0.588], ["O", 0.3302, 0.6516, 0.9644], ["O", 0.7843, 0.0685, 0.8341], ["O", 0.5549, 0.9912, 0.6679], ["O", 0.8948, 0.683, 0.585], ["Ba", 0.3181, 0.3783, 0.8873], ["O", 0.158, 0.3521, 0.9623], ["O", 0.3146, 0.6154, 0.7529], ["Hf", 0.7097, 0.9974, 0.7974], ["O", 0.0061, 0.1791, 0.6297], ["O", 0.576, 0.7462, 0.6486], ["O", 0.3353, 0.2253, 0.5858], ["Hf", 0.4305, 0.2795, 0.7824], ["O", 0.7087, 0.4022, 0.6975], ["Ba", 0.8981, 0.6272, 0.9441], ["O", 0.6784, 0.8152, 0.7049], ["O", 0.6453, 0.8041, 0.9629], ["Ba", 0.2804, 0.9386, 0.6753], ["O", 0.501, 0.1524, 0.7726], ["O", 0.6866, 0.4115, 0.9649], ["O", 0.4252, 0.8504, 0.7141], ["O", 0.3294, 0.6924, 0.5888], ["O", 0.8714, 0.1479, 0.7763], ["Ba", 0.5765, 0.9157, 0.8645], ["Hf", 0.6466, 0.1966, 0.6873], ["Hf", 0.8477, 0.5178, 0.6105], ["O", 0.3999, 0.5938, 0.8034], ["O", 0.1284, 0.7231, 0.7072], ["Hf", 0.5039, 0.8277, 0.9433], ["O", 0.9958, 0.4857, 0.5864], ["O", 0.3414, 0.689, 0.9163], ["O", 0.015, 0.5079, 0.9644], ["O", 0.3149, 0.3324, 0.6379], ["O", 0.452, 0.2209, 0.8952], ["O", 0.3387, 0.9176, 0.8715], ["Ba", 0.3495, 0.2513, 0.7117], ["O", 0.6291, 0.1424, 0.7243], ["O", 0.094, 0.166, 0.7185], ["Ba", 0.928, 0.1202, 0.9322], ["O", 0.0378, 0.0105, 0.587], ["Hf", 0.3782, 0.7488, 0.7843], ["Ba", 0.0447, 0.1301, 0.8238], ["O", 0.5395, 0.3899, 0.8115], ["Ba", 0.8239, 0.0656, 0.7262], ["Ba", 0.6226, 0.6823, 0.7507], ["O", 0.1284, 0.8237, 0.9653], ["Ba", 0.1382, 0.3349, 0.7585], ["Hf", 0.1793, 0.175, 0.6137], ["Ba", 0.2998, 0.9568, 0.8192], ["Ba", 0.094, 0.2977, 0.6771], ["O", 0.6897, 0.3758, 0.5857], ["O", 0.0518, 0.5869, 0.9133], ["Ba", 0.4344, 0.5632, 0.6098], ["O", 0.7485, 0.8456, 0.7955], ["O", 0.5029, 0.8973, 0.814], ["Ba", 0.9474, 0.5214, 0.6774], ["O", 0.1095, 0.3728, 0.9103], ["O", 0.6933, 0.5215, 0.631], ["Hf", 0.2235, 0.7393, 0.8953], ["O", 0.1944, 0.0228, 0.632], ["O", 0.8284, 0.6514, 0.7494], ["O", 0.0098, 0.9938, 0.9633], ["O", 0.3157, 0.0304, 0.7237], ["Hf", 0.2796, 0.0562, 0.8862], ["O", 0.1652, 0.105, 0.913], ["Hf", 0.2492, 0.6435, 0.7178], ["Ba", 0.867, 0.8344, 0.6215], ["Hf", 0.2796, 0.5782, 0.8358], ["Ba", 0.5827, 0.1884, 0.9373], ["Hf", 0.5325, 0.808, 0.6829], ["O", 0.997, 0.6719, 0.6342], ["Ba", 0.6217, 0.6278, 0.8247], ["O", 0.4711, 0.4015, 0.7516], ["O", 0.4683, 0.0164, 0.5882], ["O", 0.2232, 0.6872, 0.8111], ["Hf", 0.9659, 0.3011, 0.6055], ["O", 0.0897, 0.4475, 0.7172], ["O", 0.3539, 0.6139, 0.688], ["Ba", 0.9716, 0.3923, 0.8737], ["O", 0.1958, 0.889, 0.9143], ["O", 0.8401, 0.2341, 0.6833], ["O", 0.8695, 0.3647, 0.6307], ["O", 0.1542, 0.378, 0.8444], ["Ba", 0.7535, 0.4073, 0.7473], ["O", 0.6681, 0.8013, 0.5881], ["O", 0.4434, 0.6311, 0.8588], ["Ba", 0.6223, 0.9636, 0.6165], ["O", 0.1655, 0.624, 0.8631], ["O", 0.8168, 0.1552, 0.5853], ["Hf", 0.1608, 0.5092, 0.9412]]}, "structure_after_r2scan": {"lattice_angstrom": [[9.567, 5.524, 0.0], [-9.567, 5.524, 0.0], [0.0, 0.0, 50.987]], "sites_fractional": [["Ga", 0.9984, 0.4966, 0.5509], ["Ga", 0.1646, 0.8359, 0.5403], ["Ga", 0.0033, 0.0042, 0.5521], ["Ga", 0.1648, 0.3317, 0.5518], ["Ga", 0.3384, 0.6759, 0.5536], ["Ga", 0.3309, 0.1722, 0.5517], ["Ga", 0.5026, 0.4985, 0.5426], ["Ga", 0.6697, 0.8306, 0.5531], ["Ga", 0.4978, 0.0028, 0.5534], ["Ga", 0.6719, 0.3365, 0.5515], ["Ga", 0.84, 0.6652, 0.5513], ["Ga", 0.8283, 0.1615, 0.5498], ["N", 0.1675, 0.667, 0.538], ["N", 0.3332, 0.0054, 0.5378], ["N", 0.1669, 0.17, 0.5374], ["N", 0.3343, 0.5032, 0.5391], ["N", 0.5045, 0.838, 0.5391], ["N", 0.5021, 0.3311, 0.5372], ["N", 0.6722, 0.6657, 0.5378], ["N", 0.8337, 0.9969, 0.5383], ["N", 0.6636, 0.1664, 0.5382], ["N", 0.8368, 0.5005, 0.537], ["N", 0.9973, 0.836, 0.5365], ["N", 0.9992, 0.3311, 0.5378], ["Ga", 0.1666, 0.6633, 0.4991], ["Ga", 0.3374, 0.0043, 0.499], ["Ga", 0.1662, 0.167, 0.4999], ["Ga", 0.3307, 0.5001, 0.4996], ["Ga", 0.5014, 0.8348, 0.5009], ["Ga", 0.5007, 0.3309, 0.4989], ["Ga", 0.6698, 0.6694, 0.4992], ["Ga", 0.8334, 0.9995, 0.5003], ["Ga", 0.6663, 0.1665, 0.5002], ["Ga", 0.8336, 0.4998, 0.4996], ["Ga", 0.9964, 0.8341, 0.4985], ["Ga", 0.9994, 0.3323, 0.4999], ["N", 0.0, 0.5, 0.4868], ["N", 0.1667, 0.8333, 0.4868], ["N", 0.0, 0.0, 0.4868], ["N", 0.1667, 0.3333, 0.4868], ["N", 0.3333, 0.6667, 0.4868], ["N", 0.3333, 0.1667, 0.4868], ["N", 0.5, 0.5, 0.4868], ["N", 0.6667, 0.8333, 0.4868], ["N", 0.5, 0.0, 0.4868], ["N", 0.6667, 0.3333, 0.4868], ["N", 0.8333, 0.6667, 0.4868], ["N", 0.8333, 0.1667, 0.4868], ["Ga", 0.0, 0.5, 0.4484], ["Ga", 0.1667, 0.8333, 0.4484], ["Ga", 0.0, 0.0, 0.4484], ["Ga", 0.1667, 0.3333, 0.4484], ["Ga", 0.3333, 0.6667, 0.4484], ["Ga", 0.3333, 0.1667, 0.4484], ["Ga", 0.5, 0.5, 0.4484], ["Ga", 0.6667, 0.8333, 0.4484], ["Ga", 0.5, 0.0, 0.4484], ["Ga", 0.6667, 0.3333, 0.4484], ["Ga", 0.8333, 0.6667, 0.4484], ["Ga", 0.8333, 0.1667, 0.4484], ["N", 0.1667, 0.6667, 0.4359], ["N", 0.3333, 1.0, 0.4359], ["N", 0.1667, 0.1667, 0.4359], ["N", 0.3333, 0.5, 0.4359], ["N", 0.5, 0.8333, 0.4359], ["N", 0.5, 0.3333, 0.4359], ["N", 0.6667, 0.6667, 0.4359], ["N", 0.8333, 1.0, 0.4359], ["N", 0.6667, 0.1667, 0.4359], ["N", 0.8333, 0.5, 0.4359], ["N", 0.0, 0.8333, 0.4359], ["N", 1.0, 0.3333, 0.4359], ["Ga", 0.1667, 0.6667, 0.3975], ["Ga", 0.3333, 1.0, 0.3975], ["Ga", 0.1667, 0.1667, 0.3975], ["Ga", 0.3333, 0.5, 0.3975], ["Ga", 0.5, 0.8333, 0.3975], ["Ga", 0.5, 0.3333, 0.3975], ["Ga", 0.6667, 0.6667, 0.3975], ["Ga", 0.8333, 1.0, 0.3975], ["Ga", 0.6667, 0.1667, 0.3975], ["Ga", 0.8333, 0.5, 0.3975], ["Ga", 0.0, 0.8333, 0.3975], ["Ga", 1.0, 0.3333, 0.3975], ["N", 0.0, 0.5, 0.3849], ["N", 0.1667, 0.8333, 0.3849], ["N", 0.0, 0.0, 0.3849], ["N", 0.1667, 0.3333, 0.3849], ["N", 0.3333, 0.6667, 0.3849], ["N", 0.3333, 0.1667, 0.3849], ["N", 0.5, 0.5, 0.3849], ["N", 0.6667, 0.8333, 0.3849], ["N", 0.5, 0.0, 0.3849], ["N", 0.6667, 0.3333, 0.3849], ["N", 0.8333, 0.6667, 0.3849], ["N", 0.8333, 0.1667, 0.3849], ["Ga", 0.0, 0.5, 0.3465], ["Ga", 0.1667, 0.8333, 0.3465], ["Ga", 0.0, 0.0, 0.3465], ["Ga", 0.1667, 0.3333, 0.3465], ["Ga", 0.3333, 0.6667, 0.3465], ["Ga", 0.3333, 0.1667, 0.3465], ["Ga", 0.5, 0.5, 0.3465], ["Ga", 0.6667, 0.8333, 0.3465], ["Ga", 0.5, 0.0, 0.3465], ["Ga", 0.6667, 0.3333, 0.3465], ["Ga", 0.8333, 0.6667, 0.3465], ["Ga", 0.8333, 0.1667, 0.3465], ["N", 0.1667, 0.6667, 0.334], ["N", 0.3333, 1.0, 0.334], ["N", 0.1667, 0.1667, 0.334], ["N", 0.3333, 0.5, 0.334], ["N", 0.5, 0.8333, 0.334], ["N", 0.5, 0.3333, 0.334], ["N", 0.6667, 0.6667, 0.334], ["N", 0.8333, 1.0, 0.334], ["N", 0.6667, 0.1667, 0.334], ["N", 0.8333, 0.5, 0.334], ["N", 0.0, 0.8333, 0.334], ["N", 1.0, 0.3333, 0.334], ["H", 0.3333, 1.0, 0.314], ["H", 0.1667, 0.1667, 0.314], ["H", 0.3333, 0.5, 0.314], ["H", 0.5, 0.8333, 0.314], ["H", 0.6667, 0.6667, 0.314], ["H", 0.6667, 0.1667, 0.314], ["H", 0.8333, 0.5, 0.314], ["H", 0.0, 0.8333, 0.314], ["H", 1.0, 0.3333, 0.314], ["Ga", 0.005, 0.4978, 0.0001], ["Ga", 0.1644, 0.8297, 0.9998], ["Ga", 0.9992, 0.001, 0.9989], ["Ga", 0.1639, 0.3323, 0.9979], ["Ga", 0.3339, 0.667, 0.0002], ["Ga", 0.334, 0.1637, 0.9992], ["Ga", 0.4975, 0.4972, 0.0057], ["Ga", 0.6666, 0.8343, 0.9986], ["Ga", 0.497, 0.9966, 0.9994], ["Ga", 0.671, 0.3424, 0.9972], ["Ga", 0.8343, 0.6659, 0.0086], ["Ga", 0.8279, 0.1701, 0.9969], ["N", 0.168, 0.6667, 0.013], ["N", 0.3307, 0.9967, 0.0126], ["N", 0.168, 0.1675, 0.0115], ["N", 0.3319, 0.4983, 0.0128], ["N", 0.5016, 0.8324, 0.0129], ["N", 0.4996, 0.3317, 0.0123], ["N", 0.6655, 0.6659, 0.0129], ["N", 0.8322, 0.0011, 0.0111], ["N", 0.661, 0.1701, 0.0114], ["N", 0.8387, 0.5007, 0.0133], ["N", 0.999, 0.8357, 0.0135], ["N", 0.9981, 0.3297, 0.0125], ["Ga", 0.1668, 0.6668, 0.0508], ["Ga", 0.3337, 0.9995, 0.0505], ["Ga", 0.1671, 0.1675, 0.0499], ["Ga", 0.3306, 0.4994, 0.0513], ["Ga", 0.5001, 0.8338, 0.0506], ["Ga", 0.4999, 0.3307, 0.051], ["Ga", 0.6655, 0.6683, 0.0523], ["Ga", 0.8336, 0.0014, 0.0497], ["Ga", 0.6661, 0.1667, 0.0497], ["Ga", 0.8341, 0.497, 0.0517], ["Ga", 0.0029, 0.8368, 0.0518], ["Ga", 0.9993, 0.3318, 0.0503], ["N", 0.0, 0.5, 0.0635], ["N", 0.1667, 0.8333, 0.0635], ["N", 0.0, 0.0, 0.0635], ["N", 0.1667, 0.3333, 0.0635], ["N", 0.3333, 0.6667, 0.0635], ["N", 0.3333, 0.1667, 0.0635], ["N", 0.5, 0.5, 0.0635], ["N", 0.6667, 0.8333, 0.0635], ["N", 0.5, 0.0, 0.0635], ["N", 0.6667, 0.3333, 0.0635], ["N", 0.8333, 0.6667, 0.0635], ["N", 0.8333, 0.1667, 0.0635], ["Ga", 0.0, 0.5, 0.1019], ["Ga", 0.1667, 0.8333, 0.1019], ["Ga", 0.0, 0.0, 0.1019], ["Ga", 0.1667, 0.3333, 0.1019], ["Ga", 0.3333, 0.6667, 0.1019], ["Ga", 0.3333, 0.1667, 0.1019], ["Ga", 0.5, 0.5, 0.1019], ["Ga", 0.6667, 0.8333, 0.1019], ["Ga", 0.5, 0.0, 0.1019], ["Ga", 0.6667, 0.3333, 0.1019], ["Ga", 0.8333, 0.6667, 0.1019], ["Ga", 0.8333, 0.1667, 0.1019], ["N", 0.1667, 0.6667, 0.1144], ["N", 0.3333, 1.0, 0.1144], ["N", 0.1667, 0.1667, 0.1144], ["N", 0.3333, 0.5, 0.1144], ["N", 0.5, 0.8333, 0.1144], ["N", 0.5, 0.3333, 0.1144], ["N", 0.6667, 0.6667, 0.1144], ["N", 0.8333, 1.0, 0.1144], ["N", 0.6667, 0.1667, 0.1144], ["N", 0.8333, 0.5, 0.1144], ["N", 0.0, 0.8333, 0.1144], ["N", 1.0, 0.3333, 0.1144], ["Ga", 0.1667, 0.6667, 0.1528], ["Ga", 0.3333, 1.0, 0.1528], ["Ga", 0.1667, 0.1667, 0.1528], ["Ga", 0.3333, 0.5, 0.1528], ["Ga", 0.5, 0.8333, 0.1528], ["Ga", 0.5, 0.3333, 0.1528], ["Ga", 0.6667, 0.6667, 0.1528], ["Ga", 0.8333, 1.0, 0.1528], ["Ga", 0.6667, 0.1667, 0.1528], ["Ga", 0.8333, 0.5, 0.1528], ["Ga", 0.0, 0.8333, 0.1528], ["Ga", 1.0, 0.3333, 0.1528], ["N", 0.0, 0.5, 0.1654], ["N", 0.1667, 0.8333, 0.1654], ["N", 0.0, 0.0, 0.1654], ["N", 0.1667, 0.3333, 0.1654], ["N", 0.3333, 0.6667, 0.1654], ["N", 0.3333, 0.1667, 0.1654], ["N", 0.5, 0.5, 0.1654], ["N", 0.6667, 0.8333, 0.1654], ["N", 0.5, 0.0, 0.1654], ["N", 0.6667, 0.3333, 0.1654], ["N", 0.8333, 0.6667, 0.1654], ["N", 0.8333, 0.1667, 0.1654], ["Ga", 0.0, 0.5, 0.2038], ["Ga", 0.1667, 0.8333, 0.2038], ["Ga", 0.0, 0.0, 0.2038], ["Ga", 0.1667, 0.3333, 0.2038], ["Ga", 0.3333, 0.6667, 0.2038], ["Ga", 0.3333, 0.1667, 0.2038], ["Ga", 0.5, 0.5, 0.2038], ["Ga", 0.6667, 0.8333, 0.2038], ["Ga", 0.5, 0.0, 0.2038], ["Ga", 0.6667, 0.3333, 0.2038], ["Ga", 0.8333, 0.6667, 0.2038], ["Ga", 0.8333, 0.1667, 0.2038], ["N", 0.1667, 0.6667, 0.2163], ["N", 0.3333, 1.0, 0.2163], ["N", 0.1667, 0.1667, 0.2163], ["N", 0.3333, 0.5, 0.2163], ["N", 0.5, 0.8333, 0.2163], ["N", 0.5, 0.3333, 0.2163], ["N", 0.6667, 0.6667, 0.2163], ["N", 0.8333, 1.0, 0.2163], ["N", 0.6667, 0.1667, 0.2163], ["N", 0.8333, 0.5, 0.2163], ["N", 0.0, 0.8333, 0.2163], ["N", 1.0, 0.3333, 0.2163], ["H", 0.3333, 1.0, 0.2363], ["H", 0.1667, 0.1667, 0.2363], ["H", 0.3333, 0.5, 0.2363], ["H", 0.5, 0.8333, 0.2363], ["H", 0.6667, 0.6667, 0.2363], ["H", 0.6667, 0.1667, 0.2363], ["H", 0.8333, 0.5, 0.2363], ["H", 0.0, 0.8333, 0.2363], ["H", 1.0, 0.3333, 0.2363], ["O", 0.4546, 0.1685, 0.6726], ["Hf", 0.426, 0.9523, 0.7441], ["Hf", 0.1795, 0.0019, 0.9447], ["O", 0.6264, 0.9566, 0.916], ["Ba", 0.5012, 0.2135, 0.6209], ["Ba", 0.5555, 0.4814, 0.6703], ["O", 0.8046, 0.175, 0.9624], ["Ba", 0.0475, 0.822, 0.7457], ["O", 0.4804, 0.9612, 0.9639], ["O", 0.2526, 0.7617, 0.7583], ["O", 0.5389, 0.8609, 0.7639], ["Ba", 0.1852, 0.8035, 0.6019], ["O", 0.2119, 0.1577, 0.786], ["O", 0.3439, 0.1459, 0.9633], ["O", 0.192, 0.0342, 0.8523], ["O", 0.1514, 0.328, 0.5879], ["O", 0.3334, 0.6547, 0.9646], ["O", 0.7786, 0.9969, 0.8321], ["O", 0.5311, 0.9558, 0.6676], ["O", 0.8946, 0.6757, 0.5853], ["Ba", 0.3252, 0.3808, 0.8909], ["O", 0.1674, 0.3556, 0.9627], ["O", 0.3161, 0.5583, 0.75], ["Hf", 0.6918, 0.9333, 0.7959], ["O", 0.0097, 0.1753, 0.6304], ["O", 0.5303, 0.7044, 0.6467], ["O", 0.3358, 0.2168, 0.586], ["Hf", 0.4139, 0.2264, 0.7835], ["O", 0.6874, 0.3663, 0.697], ["Ba", 0.9024, 0.6232, 0.9428], ["O", 0.634, 0.7517, 0.7014], ["O", 0.6484, 0.8008, 0.9633], ["Ba", 0.2583, 0.9092, 0.6751], ["O", 0.4303, 0.0557, 0.779], ["O", 0.6875, 0.4074, 0.9641], ["O", 0.4057, 0.8217, 0.7129], ["O", 0.335, 0.6875, 0.5886], ["O", 0.8419, 0.0908, 0.7748], ["Ba", 0.5842, 0.8789, 0.8641], ["Hf", 0.6222, 0.1623, 0.6887], ["Hf", 0.8466, 0.5097, 0.6113], ["O", 0.3835, 0.539, 0.8028], ["O", 0.1065, 0.7065, 0.7066], ["Hf", 0.5095, 0.8262, 0.9433], ["O", 0.996, 0.4796, 0.5867], ["O", 0.3541, 0.6818, 0.9161], ["O", 0.0179, 0.5075, 0.9644], ["O", 0.3239, 0.3211, 0.6367], ["O", 0.4475, 0.2249, 0.8945], ["O", 0.3631, 0.9211, 0.8733], ["Ba", 0.3339, 0.222, 0.7136], ["O", 0.6033, 0.1062, 0.726], ["O", 0.0709, 0.1469, 0.7177], ["Ba", 0.9243, 0.1108, 0.9304], ["O", 0.0345, 0.0068, 0.5867], ["Hf", 0.3617, 0.6882, 0.781], ["Ba", 0.0499, 0.1141, 0.8251], ["O", 0.5286, 0.3332, 0.8124], ["Ba", 0.7899, 0.0131, 0.7244], ["Ba", 0.6036, 0.6236, 0.7477], ["O", 0.1254, 0.8214, 0.9651], ["Ba", 0.1023, 0.2929, 0.7591], ["Hf", 0.1785, 0.166, 0.6139], ["Ba", 0.2894, 0.896, 0.8215], ["Ba", 0.0747, 0.2911, 0.6793], ["O", 0.6877, 0.3699, 0.5861], ["O", 0.0646, 0.5925, 0.9127], ["Ba", 0.4367, 0.544, 0.6073], ["O", 0.7224, 0.7782, 0.7903], ["O", 0.4862, 0.8294, 0.8149], ["Ba", 0.9271, 0.5067, 0.6784], ["O", 0.1042, 0.3675, 0.9117], ["O", 0.6942, 0.5109, 0.6324], ["Hf", 0.2429, 0.7427, 0.8953], ["O", 0.1841, 0.0077, 0.6312], ["O", 0.8202, 0.6151, 0.7458], ["O", 0.0139, 0.9957, 0.9629], ["O", 0.2958, 0.9997, 0.7257], ["Hf", 0.284, 0.0486, 0.8854], ["O", 0.1579, 0.0907, 0.9116], ["Hf", 0.2196, 0.6238, 0.7217], ["Ba", 0.8731, 0.8292, 0.6217], ["Hf", 0.2857, 0.5549, 0.8351], ["Ba", 0.588, 0.185, 0.9354], ["Hf", 0.4892, 0.762, 0.6815], ["O", 0.9955, 0.6658, 0.6346], ["Ba", 0.6119, 0.5756, 0.823], ["O", 0.4923, 0.3445, 0.7524], ["O", 0.4658, 0.0077, 0.5881], ["O", 0.2062, 0.6346, 0.8079], ["Hf", 0.9666, 0.2938, 0.6062], ["O", 0.0459, 0.4344, 0.7227], ["O", 0.2976, 0.5811, 0.688], ["Ba", 0.9839, 0.4039, 0.8741], ["O", 0.2158, 0.8921, 0.9151], ["O", 0.8128, 0.1929, 0.6846], ["O", 0.8733, 0.3599, 0.6314], ["O", 0.1537, 0.3639, 0.848], ["Ba", 0.7653, 0.3783, 0.7461], ["O", 0.6717, 0.7954, 0.5876], ["O", 0.4493, 0.5998, 0.8587], ["Ba", 0.6073, 0.939, 0.6169], ["O", 0.1912, 0.6339, 0.8623], ["O", 0.8159, 0.1494, 0.5859], ["Hf", 0.1644, 0.5081, 0.9415]]}, "definitions": "The barrier for holes is the channel's valence edge less the insulator's, and that for electrons is the insulator's conduction edge less the channel's. By our own rule, the glass's valence edge passes over one filled level for every 20 anions, which in oxides usually puts it 0.2 to 0.7 eV under the highest, and with nitrogen can put it further. Its conduction edge passes over up to as many empty levels that are spread over fewer than ten atoms.", "run_times": ["r²SCAN and HSE06 on the channel's crystal (4 atoms): 11 s on 16 vCPUs (Intel Xeon).", "melt, quench and vibrations of the glass with PET-MAD, 6 runs (96 atoms): 1,616 to 1,726 s each on 4 vCPUs (AMD EPYC).", "r²SCAN relaxation of the glass in the DFT code, 6 runs (96 atoms): 256 to 1,363 s each on 16 vCPUs (AMD EPYC, Intel Xeon).", "levels of the glass in the DFT code, once with HSE06 and twice with dielectric-dependent PBE0, 6 runs (96 atoms): 517 to 951 s each on 16 vCPUs (AMD EPYC).", "melt and quench of the insulator on the channel with PET-MAD, 10 runs (273 atoms): 573 to 1,420 s each on 16 vCPUs (AMD EPYC, Intel Xeon).", "r²SCAN relaxation of the stack in the DFT code, 10 runs (363 atoms): 571 to 1,676 s each on 16 vCPUs (AMD EPYC, Intel Xeon)."]}